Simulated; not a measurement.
{"formula": "LaAg2GaAl", "space_group": "P4/nmm", "property": "electric field gradients and quadrupole couplings", "method": {"name": "r²SCAN", "program": "dft", "known_error": "In our tests on 74 crystals, 83 quadrupole couplings of various elements lay typically 10% from the measured ones, and within 25% four times in five, though small ones can be far off."}, "notes": ["The gradients are for atoms at rest. Vzz is the tensor's principal value of largest size. A coupling is the size of eQVzz/h, for the isotope's tabulated quadrupole moment Q (Stone, IAEA, INDC(NDS)-0833, 2021). A site's number counts its element's sites in the structure's order."], "caution": "Some of these results are doubtful; see the notes after them.", "structure": {"origin_choice": 2, "cell": {"a": 4.492, "c": 10.564}, "sites": [["La", "2c", 0.25, 0.25, 0.2572], ["Ag", "2a", 0.75, 0.25, 0], ["Ag", "2c", 0.25, 0.25, 0.6304], ["Ga", "2b", 0.75, 0.25, 0.5], ["Al", "2c", 0.25, 0.25, 0.8719]], "relaxed_in": "r²SCAN", "starting_structure": "a calculated one from the Open Quantum Materials Database"}, "values": {"sites": {"La": {"Vzz_1e21_V_per_m2": 5.2, "asymmetry": 0.0, "isotope": "139La", "quadrupole_coupling_size_MHz": 25.9, "highest_NQR_line_MHz": 5.55}, "Ag1": {"Vzz_1e21_V_per_m2": -1.67, "asymmetry": 0.0}, "Ag2": {"Vzz_1e21_V_per_m2": 1.57, "asymmetry": 0.0}, "Ga": {"Vzz_1e21_V_per_m2": -5.49, "asymmetry": 0.0, "isotope": "69Ga", "quadrupole_coupling_size_MHz": 22.7, "highest_NQR_line_MHz": 11.3}, "Al": {"Vzz_1e21_V_per_m2": 0.19, "asymmetry": 0.0, "Vzz_axis": "along c (towards a neighbouring Ag)", "isotope": "27Al", "quadrupole_coupling_size_MHz": 0.656, "highest_NQR_line_MHz": 0.197}}}, "ground_state": {"method": "r²SCAN", "program": "dft", "energy_above_hull_meV_per_atom": 74, "magnetic_order": "none"}, "notes_on_the_results": {"notes": ["By Löwdin's projections, Al's p orbital along the axis of Vzz holds 0.85 electrons, and the two across it 0.88 each on average. These counts move charge from anions to cations, so they compare only between sites with like neighbours, and to about 0.03 electron. In our tests an imbalance of under 0.2 electron followed the gradient poorly.", "At La, Ag1, Ag2 and Ga, a coarser mesh of k-points may change the gradient by up to a quarter, or by 0.04 × 10²¹ V/m² where it is small."]}, "run_times": {"this_property": ["r²SCAN single point with electric field gradients (10 atoms, 1,960 k-points): 21 s on 16 vCPUs (AMD EPYC).", "r²SCAN single point with electric field gradients (10 atoms, 864 k-points): 34 s on 4 vCPUs (AMD EPYC).", "r²SCAN single point (10 atoms, 432 k-points): 31 s on 4 vCPUs (AMD EPYC).", "Together these used 9.9 vCPU-minutes."]}}